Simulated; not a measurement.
{"formula": "MnNi2Rh", "space_group": "P4/mmm", "property": "magnetocrystalline anisotropy and orbital moments", "method": {"name": "r²SCAN with spin–orbit coupling, in the projected form, by second variation, summed by tetrahedra", "program": "dft", "known_error": "On 20 ferromagnetic metals in our tests, given their measured structures and orders, it had the measured easy direction for 16 and the anisotropy constant within a factor of two for 10, but another order can reverse its sign. r²SCAN has no unique form for spins that can tilt. On 60 random magnets with small cells, in the DFT code but with smearing, older PAW data and coarser k-meshes, the spin–orbit part in its multicollinear form, which we trust less, differed from the projected form's by a median of 21%, and had the other sign for 6. In the projected form, second variation came within 10% of self-consistent runs for 56 of the 58 of those that had both."}, "notes": ["These values belong to the calculated collinear order, which may well not be the real one, and another order would have others.", "The anisotropy field is 2K/M, the magnetic hardness is √(K/μ₀M²), and the bound on the energy product is for a coercivity as large as that field.", "The anisotropy is for 0 K, and includes the dipolar energy. We haven't tested the orbital moments against measurements.", "The remaining notes are on the crystal's structure and ground state.", "r²SCAN can give a metal moments that are too large, or that the real one lacks, and can choose the wrong order."], "caution": "The crystal's structure or ground state is in some doubt; see the notes after the results.", "values": {"anisotropy_constant_MJ_per_m3": 1.24, "anisotropy_energy_meV_per_magnetic_atom": 0.12, "easy_axis": "c", "direction_is_clear_of_the_k_point_error": true, "anisotropy_field_T": 2.4, "magnetic_hardness_parameter": 0.97, "bound_on_the_energy_product_kJ_per_m3": 327, "spin_magnetisation_T": 1.28, "orbital_moments_μB": {"spins along c": {"Mn": 0.027, "Ni": 0.04, "Rh": 0.003}, "spins along a": {"Mn": 0.019, "Ni": 0.04, "Rh": 0.007}}}, "structure": {"cell": {"a": 3.629, "c": 3.682}, "sites": [["Mn", "1a", 0, 0, 0], ["Ni", "2e", 0, 0.5, 0.5], ["Rh", "1c", 0.5, 0.5, 0]], "relaxed_in": "r²SCAN", "starting_structure": "a calculated one from the Alexandria database"}, "ground_state": {"method": "r²SCAN", "program": "dft", "energy_above_hull_meV_per_atom": 42, "magnetic_order": "ferromagnetic", "kind_of_order_is_decided_in_this_method": false}, "notes_on_the_results": {"notes": ["Spin–orbit coupling is added to the collinear state by second variation. In r²SCAN the spin moments within atomic spheres are Mn 3.57, Ni 0.72, Rh 0.45 μB. The magnetic atoms are taken to be those of Mn and Ni.", "The easy axis is c. Spins at right angles to it, along a, cost 0.125 meV per magnetic atom more, so K = 1.24 MJ/m³, to within about 0.08 from the k-points and how they are summed.", "In meV per magnetic atom, the energy along a less that along c is made of +0.124 from spin–orbit coupling in second variation with smearing, −0.003 from removing the smearing and +0.003 from the dipolar fields between the atoms (without a sample's shape). Half the change in each element's spin–orbit energy is Mn −0.025, Ni −0.032, Rh +0.183. That splits what two elements cause together equally between them, and would add up to the first part if second order were exact.", "Orbital moments are means over a site's atoms, projected on orthogonalised (Löwdin) atomic orbitals, in second variation, and positive where parallel to the atom's spin.", "The dipolar part is summed over the spin density of the run without spin–orbit coupling. It leaves out each atom's field on itself, taking an atom to be all the points that lie nearest to it.", "In its projected form, r²SCAN sees the spin density only along the direction that is being tested, so a tilt of the spins away from that direction has no exchange field.", "The finest k-mesh has 6,912 points. The directions' energies are summed on it by tetrahedra, which have no smearing but converge more slowly with the k-mesh. The density, the spin and orbital moments and the elements' shares have a Gaussian smearing of 0.1 eV. The PAW data and the cutoff, of 528 eV, are the defaults of the DFT code.", "The remaining notes are on the crystal's structure and ground state.", "The magnetic order is undecided, since the lowest states are too close to rank with confidence."]}, "run_times": {"this_property": ["r²SCAN single point (4 atoms, 864 k-points, spin-polarised): 13 s on 4 vCPUs (Intel Xeon).", "NumPy and SciPy, dipolar sum over the spin density: 2 s on 4 vCPUs (Intel Xeon).", "r²SCAN single point with force-theorem magnetic anisotropy, continued from the converged state (4 atoms, 864 k-points, 6,912-point k-mesh for the non-self-consistent bands, spin-polarised): 90 s on 4 vCPUs (Intel Xeon).", "Together these used 7.0 vCPU-minutes."]}}